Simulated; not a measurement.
{"title": "On MgF₂(110), BCl₃ hands one Cl to one Mg atom, and leaves with one of the surface's halogen atoms", "sort": "barrier of a ligand exchange", "process": "A model of a step in thermal atomic layer etching. Materials and reagents are varied systematically, so this pair needn't be a known or workable etch.", "equation": "F* + BCl₃ → Cl* + BFCl₂", "notation": "A star marks what is bound to the surface. Each gas is the one written molecule, though some would condense or form dimers, as those of Al and Ga do strongly.", "surface": "MgF₂(110). The reacting atom is one of the top Mg atoms, chosen for its low coordination. It starts with 5 F as neighbours, of which no F is terminal. Only paths that hand the ligand to that atom were searched.", "series": [{"series": "On fluorides and fluorinated surfaces, BCl₃ hands one Cl to a metal atom, and leaves with one of the surface's halogen atoms", "what_changes": "the surface", "here": "MgF₂(110)"}, {"series": "On the (110) face of a rutile difluoride, BCl₃ hands one Cl to a metal atom, and leaves with one of the surface's halogen atoms", "what_changes": "the compound", "here": "MgF₂"}, {"series": "On MgF₂(110), a reagent hands one Cl to one Mg atom, and leaves with one of the surface's halogen atoms", "what_changes": "the reagent", "here": "BCl₃"}, {"series": "On MgF₂(110), MCl₃ hands one Cl to one Mg atom, and leaves with one of the surface's halogen atoms", "what_changes": "the central atom M", "here": "B"}, {"series": "On MgF₂(110), a compound of B hands one Cl to one Mg atom, and leaves with one of the surface's halogen atoms", "what_changes": "the ligands that stay", "here": "BCl₃"}, {"series": "On MgF₂(110), BCl₃ hands one Cl after another to one Mg atom", "what_changes": "the number that the atom has already", "here": 0}, {"series": "On MgF₂(110), BL₃ hands one L to one Mg atom, and leaves with one of the surface's halogen atoms", "what_changes": "the ligand L", "here": "Cl"}], "method": {"slab": "The slab was cut from the crystal, at r²SCAN+rVV10's lattice, as a stoichiometric and nonpolar one whose ending the learned potential PET-MAD chose. Both its sides were relaxed in r²SCAN+rVV10 before its lowest atoms were held. For this record DFT relaxed all but the 40 held atoms of the slab's 144 (Mg₄₈F₉₆), in a periodic cell of 13.02 by 13.78 Å at 62° (1.58 nm²) that is 25 Å high.", "dft": "Plane-wave PAW DFT, with a cutoff of 570 eV (around which the plane waves fade out), the Γ point alone, Gaussian smearing of 0.02 eV and a dipole correction. Each gas is one molecule in a box, at the same cutoff. Structures were converged on r²SCAN+rVV10's own forces, to 0.03 eV/Å unless a doubt says otherwise, by our optimiser, in which a learned potential only chooses the next point. Each energy is then a single point with a search for lower electronic states, magnetic ones included. The values in HSE06-D3(BJ), rev-vdW-DF2, RPBE and ωB97M-V are such single points on r²SCAN+rVV10's structures, and not those methods' own minima or saddles. RPBE has no dispersion term, so can put a state that dispersion binds, as it does a large adsorbed molecule, far too high.", "search": "Paths were searched with the potential PET-MAD (PET-MAD-S 1.6, learned from r²SCAN without spin), with D3(BJ) added. From 48 choices of reacting atoms it relaxed 194 poses with the bonds half made, tried to climb from 19 of them to saddles, and drove the bonds from 20 other starts, and found 35 paths, repeats included. The choices were of these sorts: B goes to a bridging F that isn't bonded to that Mg atom; B goes to a bridging F of the same Mg atom. 2 of the lowest paths were then tried in DFT. The record gives one that runs downhill from the gas if there is one, and otherwise the lowest, preferring those without side reactions. A lower path, or another reaction altogether, may exist. Any barrier between the gas and the path's start wasn't searched for in DFT. Where a path's products lie above its saddle, it was ranked mostly by their energy in the potential. The potential also searched for deeper bound states, from about 30 starts in which the ligand had already passed.", "zero_point_terms": "They are harmonic, from the vibrations of 13 atoms at and around the reacting bonds, with all the others held.", "warnings": "The optimiser's points go through the program's interface for dynamics, which can warn of a trajectory's energy whenever the search jumps to an unrelated structure. A real change of electronic state at a given structure shows against its single point, and is then listed as a doubt."}, "known_errors": ["This sort missed our check against the temperatures at which chlorosilanes begin to exchange Cl for F on fluoride powders, which tests only an order. Over 14 cases, the path's highest point over the free reagent in r²SCAN+rVV10 put 16 of 22 like pairs (73%) in the measured order, where the mark was 75% and chance gives 50%. No other reagent or sort of surface was tested. Si(CH₃)₄, which doesn't react, lay above SiCl₄ on 5 of the 5 fluorides that have both values, where the mark was 5 of 6. No single step's measured barrier was found.", "A search with twice the effort and another seed led DFT to a highest saddle or a product over 0.1 eV lower in 8 of 28 repeated cases (by up to 1.19 eV), and to another sort of outcome in 3. On bare oxides alone, it found a lower one in 4 of 7. A finer k-mesh changed 14 cases' energies by 0.003 eV on average (0.4% of their mean size), and by at most 0.01.", "Molecules and crystals passed our check of the changes between like cases, against measured or tabulated enthalpies, which include the vibrations that these energies lack. r²SCAN+rVV10's mean errors, with their shares of the enthalpies' mean size, were 0.17 eV (5%) for 19 sublimations of halides, 0.10 eV (9%) for 13 gaseous dimers and adducts, 0.31 eV (33%) for 9 gas reactions that each exchange two to four F for Cl (half of it from InF₃ alone) and 0.33 eV (35%) for 4 reactions that form gaseous acetylacetonates. In the first two groups its values mostly lie above the enthalpies. On r²SCAN+rVV10's structures the four shares were 4, 8, 50 and 52% in HSE06-D3(BJ); 11, 10, 39 and 46% in rev-vdW-DF2; 43, 42, 41 and 53% in RPBE; 4, 5, 35 and 24% in ωB97M-V.", "Energies are electronic ones, extrapolated to no smearing, with no zero-point, thermal or entropy terms and no spin–orbit coupling. They hold for this slab and coverage, and the slab's size wasn't varied for this case."], "doubts": ["Some of these results are doubtful; see the notes after them."], "reacting_bonds": {"site_and_mechanism": "B goes to a bridging F that isn't bonded to that Mg atom", "bonds_to_form": ["Cl146–Mg47", "B145–F133"], "bonds_to_break": ["B145–Cl146"]}, "outcome": "No saddle was found. The atoms were dragged into the product's bonding, and fell out of it when they were let go. So as far as it was followed, this path needs only the rise to the products apart. The rest of the way to the gas wasn't calculated. Off this path, a larger rise is the leaving molecule's desorption (with any later settling of the surface), after the exchange, from the most strongly bound state that a separate search found.", "values": [{"quantity": "rise with no saddle", "definition": "The energy of the products apart less that of the adsorbed complex. r²SCAN+rVV10 found no saddle on the way. The other methods didn't test for one.", "eV": {"r²SCAN+rVV10": 0.58, "HSE06-D3(BJ)": 0.56, "rev-vdW-DF2": 0.46, "RPBE": -0.26, "ωB97M-V": 0.55}, "agreement": "The slab's 4 methods with dispersion span 0.12 eV, or 21% of r²SCAN+rVV10's value. RPBE, without dispersion, has the opposite sign to r²SCAN+rVV10.", "zero_point_term_to_add_eV": {"r²SCAN+rVV10": -0.01}}, {"quantity": "largest rise", "definition": "Each method's own largest rise from one state to a later one, between the reactants and the products, among the path's states that it calculated. In r²SCAN+rVV10 it's from the adsorbed complex to the products apart.", "eV": {"r²SCAN+rVV10": 0.58, "HSE06-D3(BJ)": 0.56, "rev-vdW-DF2": 0.46, "RPBE": 0.25, "ωB97M-V": 0.55}, "agreement": "The slab's 4 methods with dispersion span 0.12 eV, or 21% of r²SCAN+rVV10's value.", "zero_point_term_to_add_eV": {"r²SCAN+rVV10": -0.01}}, {"quantity": "adsorption energy", "definition": "The energy of the adsorbed complex less that of the reactants apart. It's negative where the gas binds. That state is a chemically bound adduct, with B145–F129 formed. Only places near the reacting sites were searched.", "eV": {"r²SCAN+rVV10": -0.84, "HSE06-D3(BJ)": -0.88, "rev-vdW-DF2": -0.6, "RPBE": 0.25, "ωB97M-V": -0.85}, "agreement": "The slab's 4 methods with dispersion agree on the sign, and span 0.28 eV, or 33% of r²SCAN+rVV10's value. RPBE, without dispersion, has the opposite sign to r²SCAN+rVV10.", "zero_point_term_to_add_eV": {"r²SCAN+rVV10": 0.03}}, {"quantity": "reaction energy", "definition": "The energy of the products apart less that of the reactants apart. It's negative where the step releases energy. The surface after was relaxed from this path's end, and may not be in its lowest form.", "eV": {"r²SCAN+rVV10": -0.26, "HSE06-D3(BJ)": -0.31, "rev-vdW-DF2": -0.14, "RPBE": -0.01, "ωB97M-V": -0.29}, "agreement": "The slab's 4 methods with dispersion agree on the sign, and span 0.17 eV, or 65% of r²SCAN+rVV10's value.", "zero_point_term_to_add_eV": {"r²SCAN+rVV10": 0.01}}, {"quantity": "energy of the deepest bound state that a separate search found", "definition": "From the reactants apart. The potential proposed it, and DFT relaxed it. The way into it wasn't calculated. In it the exchange is done, and the molecule that is to leave is still adsorbed. It has the bonds Mg34–Cl146 2.38, Mg36–Cl146 2.39, Mg48–Cl147 2.50, F130–B145 1.54, F133–B145 1.33, B145–Cl147 1.94 and B145–Cl148 1.79 Å.", "eV": {"r²SCAN+rVV10": -1.24, "HSE06-D3(BJ)": -1.28, "rev-vdW-DF2": -0.88, "RPBE": 0.03, "ωB97M-V": -1.25}, "agreement": "The slab's 4 methods with dispersion agree on the sign, and span 0.40 eV, or 32% of r²SCAN+rVV10's value."}, {"quantity": "rise from that state", "definition": "The energy of the leaving gas and the surface after the step, less that state's. It is the leaving molecule's desorption (with any later settling of the surface), after the exchange, from the most strongly bound state that a separate search found. It matters only if the molecule reaches that state. The other values count from the path's own states.", "eV": {"r²SCAN+rVV10": 0.99, "HSE06-D3(BJ)": 0.97, "rev-vdW-DF2": 0.74, "RPBE": -0.04, "ωB97M-V": 0.95}, "agreement": "The slab's 4 methods with dispersion span 0.25 eV, or 25% of r²SCAN+rVV10's value. RPBE, without dispersion, has the opposite sign to r²SCAN+rVV10."}], "notes": ["Once the gas had left, the ligand moved to another atom, from Mg47 to Mg34 and Mg36."], "states": {"about": "All of these are r²SCAN+rVV10's, unless a key names another method. An atom's number is its place in the cell, and a bonded neighbour is any atom within about 1.3 times the sum of the covalent radii, which at a saddle can be a mere contact. Energies count from the surface before the step, with any arriving gas far away. Stiff vibrations are the harmonic ones above 1300 cm⁻¹, of the atoms around the reacting bonds alone. A slab's gap and edges are those of the whole thin slab at its k-points, surface states and underside included, so they aren't the material's own. Where a molecule has no bound empty level, its LUMO is a state of its box. The dipole is the whole cell's, and is positive where its positive end is on top.", "in_order": [{"state": "the surface before the step", "is": "a minimum", "bonded_neighbours_Å": {"Mg47": "F111 1.91, F96 1.96, F128 1.96, F121 1.96, F118 1.96", "F133": "Mg34 1.90, Mg36 1.90"}, "bader_charges_e": {"Mg47": 1.8, "F133": -0.89}, "gap_eV": {"r²SCAN+rVV10": 6.8, "HSE06-D3(BJ)": 8.13}, "band_edges_from_the_vacuum_eV": {"r²SCAN+rVV10": {"highest_filled": -9.2, "lowest_empty": -2.39}, "HSE06-D3(BJ)": {"highest_filled": -10.34, "lowest_empty": -2.21}}, "dipole_e_Å": 0.0}, {"state": "the arriving gas", "is": "a molecule of BCl₃", "lengths_Å": {"B145–Cl146": 1.74}, "bonded_neighbours_Å": {"B145": "Cl146 1.74, Cl147 1.74, Cl148 1.74", "Cl146": "B145 1.74"}, "bader_charges_e": {"B145": 2.12, "Cl146": -0.71}, "homo_lumo_gap_eV": {"r²SCAN+rVV10": 5.6, "HSE06-D3(BJ)": 6.52}}, {"state": "the adsorbed complex", "is": "a minimum off the path, the lowest that was found with the gas whole, which may lie at another site", "energy_eV": -0.84, "lengths_Å": {"B145–Cl146": 1.93, "B145–F129": 1.53, "Cl146–Mg47": 2.51}, "bonded_neighbours_Å": {"Mg47": "F121 1.97, F118 1.98, F111 1.98, F128 2.01, F96 2.01, Cl146 2.51", "F129": "B145 1.53, Mg20 2.14, Mg22 2.15", "B145": "F129 1.53, Cl147 1.79, Cl148 1.79, Cl146 1.93", "Cl146": "B145 1.93, Mg47 2.51"}, "bader_charges_e": {"Mg47": 1.79, "F129": -0.89, "B145": 2.17, "Cl146": -0.73, "sum over the atoms from the gas": 0.0}, "gap_eV": {"r²SCAN+rVV10": 4.85, "HSE06-D3(BJ)": 5.7}, "dipole_e_Å": -0.43, "other_bonds_since_the_reactants": "F129–B145 formed"}, {"state": "the path's start", "is": "a minimum", "energy_eV": -0.65, "lengths_Å": {"Cl146–Mg47": 2.66, "B145–F133": 2.68, "B145–Cl146": 1.8}}, {"state": "the path's end", "is": "no minimum, but the point to which the atoms were dragged", "energy_eV": -0.51, "lengths_Å": {"Cl146–Mg47": 2.39, "B145–F133": 1.45, "B145–Cl146": 2.43}}, {"state": "the surface after the step", "is": "a minimum", "lengths_Å": {"Cl146–Mg47": 3.78}, "bonded_neighbours_Å": {"Mg47": "F111 1.92, F96 1.96, F128 1.96, F118 1.97, F121 1.97", "Cl146": "Mg34 2.39, Mg36 2.39"}, "bader_charges_e": {"Mg47": 1.8, "Cl146": -0.84}, "gap_eV": {"r²SCAN+rVV10": 5.31, "HSE06-D3(BJ)": 6.14}, "band_edges_from_the_vacuum_eV": {"r²SCAN+rVV10": {"highest_filled": -7.89, "lowest_empty": -2.58}, "HSE06-D3(BJ)": {"highest_filled": -8.53, "lowest_empty": -2.39}}, "dipole_e_Å": -0.18, "other_bonds_since_the_reactants": "Mg34–Cl146 and Mg36–Cl146 formed"}, {"state": "the leaving gas", "is": "a molecule of BCl₂F", "lengths_Å": {"B145–F133": 1.31}, "stiff_vibrations_per_cm": [1323], "bonded_neighbours_Å": {"F133": "B145 1.31", "B145": "F133 1.31, Cl147 1.74, Cl148 1.74"}, "bader_charges_e": {"F133": -0.84, "B145": 2.27}, "homo_lumo_gap_eV": {"r²SCAN+rVV10": 6.59, "HSE06-D3(BJ)": 7.53}}]}, "structures": {"about": "Positions in Å of the reacting groups and the atoms that hold them, with the vacuum along +z. The minima and saddles are r²SCAN+rVV10's. The slab is periodic in its plane, so two bonded atoms may be printed a cell apart.", "the path's start": "Mg34 6.51 1.51 13.91; Mg36 6.51 4.56 13.90; Mg47 3.27 3.04 13.78; F96 2.02 4.57 13.85; F111 3.26 3.04 11.83; F118 4.50 1.49 13.85; F121 4.50 4.58 13.84; F128 2.02 1.51 13.84; F133 6.40 3.04 15.07; B145 4.80 3.04 17.22; Cl146 3.18 3.06 16.44; Cl147 5.46 1.51 17.66; Cl148 5.49 4.55 17.68", "the surface after the step": "Mg34 6.52 1.45 13.93; Mg36 6.52 4.62 13.93; Mg47 3.28 3.04 13.73; F96 2.04 4.55 13.92; F111 3.25 3.04 11.81; F118 4.50 1.50 13.85; F121 4.50 4.57 13.85; F128 2.04 1.52 13.92; Cl146 6.49 3.04 15.72", "the deeper bound state": "Mg34 6.50 1.47 13.93; Mg36 6.48 4.62 13.93; Mg47 3.25 3.04 13.73; Mg48 3.22 6.09 13.84; F96 1.97 4.52 13.80; F111 3.26 3.02 11.81; F118 4.47 1.50 13.89; F121 4.47 4.55 13.88; F128 2.01 1.52 13.89; F130 0.22 6.08 15.16; F133 0.78 4.72 16.94; B145 0.86 6.00 16.56; Cl146 6.57 3.04 15.72; Cl147 2.73 6.42 16.27; Cl148 0.06 7.21 17.60"}, "notes_on_the_results": {"doubts": ["The path was followed only to where the leaving halogen is still bonded to the surface, so a saddle may follow, and the rise may be larger."]}, "run_times": ["search for a molecule's low forms with the learned potential OrbMol-v2, 2 runs (4 atoms): 10 to 11 s each on 8 vCPUs (AMD EPYC).", "search for the step's paths with the learned potential PET-MAD and D3(BJ) (148 atoms): 3,557 s on 16 vCPUs (AMD EPYC).", "r²SCAN+rVV10 relaxation, with the learned potential PET-MAD choosing the steps, 12 runs (144 to 148 atoms): 34 to 322 s each on 16 vCPUs (AMD EPYC, Intel Xeon).", "r²SCAN+rVV10 single point, with a search for lower electronic states, 14 runs (144 to 148 atoms): 54 to 295 s each on 16 vCPUs (AMD EPYC, Intel Xeon, Intel Xeon 6975P-C).", "r²SCAN+rVV10 relaxation of a molecule in the DFT code, with the learned potential PET-MAD choosing the steps, 3 runs (4 atoms): 17 to 29 s each on 8 vCPUs (AMD EPYC).", "r²SCAN+rVV10 single point of a molecule in the DFT code, with a search for lower electronic states, 5 runs (4 atoms): 17 to 38 s each on 8 vCPUs (AMD EPYC).", "r²SCAN+rVV10 search for saddles and their ends in the DFT code, with the learned potential PET-MAD choosing the steps (148 atoms): 7,620 s on 16 vCPUs (Intel Xeon).", "rev-vdW-DF2 single point of a molecule in the DFT code, with a search for lower electronic states, 4 runs (4 atoms): 12 to 36 s each on 8 vCPUs (AMD EPYC).", "RPBE single point of a molecule in the DFT code, with a search for lower electronic states, 4 runs (4 atoms): 7 to 18 s each on 8 vCPUs (AMD EPYC).", "HSE06-D3(BJ) single point of a molecule in the DFT code, with a search for lower electronic states, 4 runs (4 atoms): 13 to 36 s each on 8 vCPUs (AMD EPYC).", "ωB97M-V single point of a molecule in the DFT code, with a search for lower electronic states, 4 runs (4 atoms): 33 to 93 s each on 8 vCPUs (AMD EPYC).", "rev-vdW-DF2 single point, with a search for lower electronic states, 4 runs (144 to 148 atoms): 40 to 191 s each on 16 vCPUs (AMD EPYC, Intel Xeon).", "RPBE single point, with a search for lower electronic states, 4 runs (144 to 148 atoms): 31 to 57 s each on 16 vCPUs (AMD EPYC, Intel Xeon).", "HSE06-D3(BJ) single point, with a search for lower electronic states, 2 runs (144 atoms): 271 to 401 s each on 16 vCPUs (AMD EPYC, Intel Xeon).", "ωB97M-V single point, with a search for lower electronic states, 2 runs (144 atoms): 1,090 to 1,179 s each on 16 vCPUs (AMD EPYC, Intel Xeon).", "rev-vdW-DF2 single points on 2 structures in the DFT code, with a search for lower electronic states (148 atoms): 267 s on 16 vCPUs (Intel Xeon).", "RPBE single points on 2 structures in the DFT code, with a search for lower electronic states (148 atoms): 169 s on 16 vCPUs (Intel Xeon).", "HSE06-D3(BJ) single points on 2 structures in the DFT code, with a search for lower electronic states (148 atoms): 852 s on 16 vCPUs (AMD EPYC).", "ωB97M-V single points on 2 structures in the DFT code, with a search for lower electronic states (148 atoms): 2,060 s on 16 vCPUs (AMD EPYC).", "r²SCAN+rVV10 force constants by finite differences in the DFT code, 3 runs (144 to 148 atoms): 551 to 1,339 s each on 16 vCPUs (AMD EPYC, Intel Xeon, Intel Xeon 6975P-C).", "r²SCAN+rVV10 force constants by finite differences in the DFT code, 2 runs (4 atoms): 57 to 60 s each on 8 vCPUs (AMD EPYC).", "search for bound states with the learned potential PET-MAD and D3(BJ) (148 atoms): 246 s on 16 vCPUs (Intel Xeon).", "HSE06-D3(BJ) single point, with a search for lower electronic states, 2 runs (144 to 148 atoms): 16 to 17 s each on one H100.", "ωB97M-V single point, with a search for lower electronic states (148 atoms): 32 s on one H100.", "ωB97M-V single point, with a search for lower electronic states (144 atoms): 32 s on one H200.", "search for low forms with the learned potential PET-MAD and D3(BJ) (144 atoms): 1,220 s on 16 vCPUs (AMD EPYC).", "r²SCAN+rVV10 relaxation of a molecule in the DFT code, with the learned potential OrbMol-v2 choosing the steps, 2 runs (4 atoms): 14 to 22 s each on 16 vCPUs (AMD EPYC)."]}